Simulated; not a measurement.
{"formula": "Sr2TiO4", "space_group": "I4/mmm", "property": "point defect", "of": {"defect": "Sr on Ti's site"}, "method": {"name": "r²SCAN supercell at one k-point, searched from several starting structures in PBEsol, corrected for its size, and set against HSE06's band edges", "program": "VASP 6.6.1, with our DFT code for the band edges and the permittivity, and pydefect 0.10.1 for the correction", "known_error": "This sort of defect wasn't checked systematically, but donors' levels deeper than 0.1 eV were 0.4 eV from measured ones on average, and anion vacancies' 0.6 eV; formation energies were 0.5 eV off for Schottky and Frenkel pairs, nearly all in halides, and a like calculation of neutral oxygen vacancies was 0.8 eV off."}, "notes": ["Charges from +2 to −2 were calculated, in a supercell of 63 atoms whose images lie 10.4 Å apart. There, at one mean-value k-point, away from Γ, VASP relaxed 14 defect structures with PBEsol, and then, with r²SCAN, the best at each charge that the defect held. A relaxation stops, often at its first step in the second functional, once it is predicted to gain under 4 meV more in the first or 8 meV in the second, and that gain is counted. One that runs out of steps may have up to 50 meV left. The size correction (after Kumagai and Oba) uses a static permittivity of 19 to 80 by axis.", "This Sr has no valence electron left to give once the defect's charge is −2, so at 0 the further holes are on the host's atoms, some of which may have formed a new bond. Only the nearest neighbours are listed, so longer bonds may be left out.", "The remaining notes are on the crystal's structure and ground state.", "The gap in r²SCAN is typically 20 to 30% too narrow, by our tests."], "caution": "Some of these results are doubtful; see the notes after them.", "values": {"stable_charges": null, "transition_levels": null, "formation_energy_with_fermi_level_at_valence_band_top_eV": null, "formation_energy_with_fermi_level_in_mid_gap_eV": null}, "structure": {"cell": {"a": 3.889, "c": 12.584}, "sites": [["Sr", "4e", 0, 0, 0.3547], ["Ti", "2a", 0, 0, 0], ["O", "4c", 0, 0.5, 0], ["O", "4e", 0, 0, 0.1579]], "relaxed_in": "r²SCAN", "starting_structure": "a measured one from the Crystallography Open Database"}, "ground_state": {"method": "r²SCAN", "program": "our DFT code", "energy_above_hull_meV_per_atom": 0, "magnetic_order": "none"}, "notes_on_the_results": {"notes": ["The band edges are HSE06's, by our DFT code, 3.5 eV apart. Aligned by the mean electrostatic potential, HSE06's valence-band top lies 0.70 eV below r²SCAN's, and its conduction-band bottom 0.41 eV above r²SCAN's, whose gap is 2.41 eV with the supercell's settings. Unless it is said below, a deep level stays put while those edges move, so its depth changes by that edge's shift.", "The defect's levels aren't settled, since at a charge of 0 a run didn't finish or didn't settle.", "The study goes on without counting those runs of the defect, so none of the numbers below is settled. As the Fermi level rises through the gap, the defect's charge goes from +1 to 0, then −2. (+1/0) lies 1.01 eV above the valence-band top and 2.51 eV below the conduction-band bottom. (0/−2) lies 1.58 eV above the valence-band top and 1.93 eV below the conduction-band bottom. It takes more than one electron at once (negative U), and there the charge −1 lies 0.14 eV higher.", "At a charge of −2, it has 6 O at 2.17 to 2.37 Å, where Ti had 6 O at 1.94 to 1.99 Å, and one O atom has moved 0.9 Å off its site. At a charge of 0, it has 6 O at 2.19 to 2.49 Å, where Ti had 6 O at 1.94 to 1.99 Å, and lies 0.5 Å off the site, and one O atom has moved 1.6 Å away from the defect's site. At a charge of +1, with one unpaired electron and 72% of the atoms' spin on two O, it has 6 O at 2.18 to 2.47 Å, where Ti had 6 O at 1.94 to 1.99 Å, and lies 0.5 Å off the site, and one O atom has moved 1.5 Å away from the defect's site.", "Formation energy, not settled: 4.26 eV with the Fermi level in mid-gap (3.60 eV at the valence-band top and 0.74 eV at the conduction-band bottom), under the conditions of growth that favour the defect most, with chemical potentials, counted from the elements at 0 K, of −4.85 eV for Sr and −9.32 eV for Ti, in equilibrium with O₂ gas at 1000 K and 1 bar and solid SrO from the Materials Project. Under the conditions that favour it least, it costs 4.85 eV more.", "At a charge of 0 the defect can capture an electron from the conduction-band bottom, which frees 1.80 eV. Its luminescence isn't settled, since with the atoms held the charge of −1 didn't stay on the defect, so these numbers are only for information. The atoms then move, by 3.3 amu^½ Å in mass-weighted distance, and give 2.27 eV to phonons, which is more than that, so it gives off no light. Of that relaxation, 0.10 eV is the correction for the cell's size, mostly for the ions' polarisation beyond it. The motion and its forces are only those within the cell. By the forces that set off that motion, the phonons' mean energy is 18 meV, and so the Huang–Rhys factor is 127. The two states' parabolas cross 0.03 eV up, which is the classical barrier to capture without light. Any error in HSE06's gap passes into these energies. This capture is at the level (0/−1), 1.72 eV above the valence-band top and 1.80 eV below the conduction-band bottom. That isn't among the levels above, since the state at a charge of −1 misses being stable by 0.14 eV where it comes nearest. In that state, with one unpaired electron and 90% of the atoms' spin on two O, it has 6 O at 2.18 to 2.39 Å, where Ti had 6 O at 1.94 to 1.99 Å, and lies 0.3 Å off the site, and one O atom has moved 1.2 Å off its site.", "At a charge of 0 at least one starting structure didn't settle, or rearranged the whole cell, and is left out.", "The remaining notes are on the crystal's structure and ground state.", "Learned potentials relaxed some other structures of this formula and put them higher, and DFT didn't calculate them, so one may still be lower."]}, "run_times": {"this_property": ["Our DFT code, r²SCAN single point (7 atoms, 100 k-points): 4 s on 4 vCPUs (Intel Xeon 6975P-C).", "Our DFT code, HSE06 single point with band energies (7 atoms, 147 k-points, bands at 4 k-points): 29 s on 16 vCPUs (AMD EPYC).", "Our DFT code, r²SCAN single point with band energies (7 atoms, 243 k-points, bands at 4 k-points): 5 s on 4 vCPUs (AMD EPYC).", "Our DFT code, r²SCAN DFPT Γ-point phonons, permittivity and Born charges with their ground state (7 atoms, 147 k-points, further k-points of its own for the field's response): 22 s on 4 vCPUs (Intel Xeon 6975P-C).", "pydefect, finite-size charge corrections, 17 runs: 2 to 3 s each on 4 vCPUs, summing to 35 s.", "Its runs, timed or not, include those on the perfect crystal, and any on an element, but not those behind its hull of competing phases."]}}